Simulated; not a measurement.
{"formula": "Mg8Pt2Sn", "space_group": "C2/m", "property": "Mössbauer parameters", "of": {"nucleus": "119Sn"}, "method": {"name": "r²SCAN", "program": "dft", "known_error": "In our tests its isomer shifts missed 27 measured ones by 0.12 mm/s on average, and its splittings were typically a quarter off, and too large for tin(II)."}, "notes": ["The parameters are for atoms at rest. Velocities are for the γ ray of 23.87 keV. The splitting has the sign of eQVzz, for the excited level's tabulated quadrupole moment Q of −132 mb (Stone, IAEA, INDC(NDS)-0833, 2021).", "The isomer shift is against CaSnO₃ or SnO₂, from the density at the nucleus by a straight line that is fitted to the measured shifts of 27 sites. How well it ranks similar crystals hasn't been tested.", "Spin–orbit coupling is left out, which can move the gradients at and beside Pt and Sn. In our tests it moved some heavy elements' by next to nothing, and Bi's in Bi₂Se₃ by over half."], "values": {"sites": {"Sn": {"isomer_shift_mm_per_s": 2.0, "quadrupole_splitting_mm_per_s": -0.52, "Vzz_1e21_V_per_m2": 6.14, "asymmetry": 0.3, "Vzz_axis": "at 51° to its shortest bond (to Mg)"}}}, "structure": {"cell": {"a": 15.835, "b": 4.451, "c": 6.821, "beta": 113.65}, "sites": [["Mg", "4i", 0.1065, 0, 0.4662], ["Mg", "4i", 0.1785, 0, 0.9397], ["Mg", "4i", 0.3062, 0, 0.7074], ["Mg", "4i", 0.4728, 0, 0.2554], ["Pt", "4i", 0.3204, 0, 0.3246], ["Sn", "2a", 0, 0, 0]], "relaxed_in": "r²SCAN", "starting_structure": "a calculated one from the Alexandria database"}, "ground_state": {"method": "r²SCAN", "program": "dft", "energy_above_hull_meV_per_atom": 40, "magnetic_order": "none"}, "notes_on_the_results": {"notes": ["At Sn, a coarser mesh of k-points changes the quadrupole splitting by 0.03 mm/s.", "By Löwdin's projections, Sn's valence shell holds 1.80 s and 4.39 p electrons, of which the p orbital along the axis of Vzz holds 1.42 electrons, and the two across it 1.48 each on average. These counts move charge from anions to cations, so they compare only between sites with like neighbours, and to about 0.03 electron. In our tests an imbalance of under 0.2 electron followed the gradient poorly. In a few test crystals an s electron was worth about +3.6 mm/s of shift, and a p electron −0.4."]}, "run_times": {"this_property": ["r²SCAN single point with electric field gradients, 2 runs (11 atoms): 12 s (432 k-points) and 17 s (960 k-points) on 16 vCPUs (AMD EPYC).", "r²SCAN single point (11 atoms, 432 k-points): 16 s on 16 vCPUs (AMD EPYC).", "Together these used 12 vCPU-minutes."]}}